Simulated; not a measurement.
{"formula": "CaO", "space_group": "Fm-3m", "property": "the electronic and static permittivities, Born charges and optical vibrations at Γ", "method": {"name": "the dielectric response, starting from the crystal as relaxed in r²SCAN0", "program": "our DFT code", "run_in": "r²SCAN0", "as_run": ["Our DFT code calculated the response to a field and the vibrations at Γ by perturbation theory in r²SCAN0, for the relaxed crystal."], "by_quantity": ["birefringence: r²SCAN0, of the electrons alone, at long wavelengths; in size", "refractive index: r²SCAN0, of the electrons alone, at long wavelengths"], "in_general": "Perturbation theory gives the electronic permittivity and, except in most magnets, the Born charges. Where it can't take the ground state's functional, another stands in. Harmonic vibrations give the ions' part. Against measurements, r²SCAN's electronic permittivity was typically 5% off (HSE06's 2%), at worst 31% high or 66% low, and the top frequency 3%. Across 120 crystals, r²SCAN's static permittivity was typically 4% off below 20, and 21% above. Our DFT code gives the electrons' response and force constants. A repeat uses VASP. Our own scripts take slopes where runs give only forces or Berry phases, impose symmetry and sum rules, find the modes, and apply Gonze and Lee's formulas."}, "notes": ["Our DFT code calculated the response to a field and the vibrations at Γ by perturbation theory in r²SCAN0, for the relaxed crystal."], "structure": {"cell": {"a": 4.779}, "sites": [["Ca", "4a", 0, 0, 0], ["O", "4b", 0.5, 0.5, 0.5]], "relaxed_in": "r²SCAN0", "starting_structure": "a measured one from the Crystallography Open Database"}, "values": {"electronic_permittivity": 3.2, "static_permittivity": 12.5, "refractive_index": 1.79, "birefringence": 0, "lowest_optical_vibration_at_Γ_in_cm⁻¹": 297, "highest_vibration_at_Γ_without_the_longitudinal_shift_in_cm⁻¹": 297, "highest_vibration_at_Γ_with_the_longitudinal_shift_in_cm⁻¹": 587}, "notes_on_the_results": {"notes": ["Electronic permittivity ε∞, with the ions held: 3.20. Well below the gap and above the vibrations, the mean gives a refractive index of 1.790.", "Born charges in e, as means over directions: Ca +2.28, O −2.28.", "Static permittivity, with the ions free and the cell held: 12.5. The ions' part comes from the vibration at 297 cm⁻¹, whose kinetic energy is 71% O and 29% Ca.", "Optical vibrations at Γ, without the longitudinal shift, in cm⁻¹: 297* (×3). Those marked * are infrared-active. With the field that a long polar wave brings, the highest frequency in any direction is 587 cm⁻¹."]}, "run_times": {"this_calculation": ["Our DFT code, r²SCAN0 DFPT Γ-point phonons with their ground state (2 atoms, 7×7×7 k-mesh): 13 s on 16 vCPUs (Intel Xeon).", "Our DFT code, r²SCAN0 single point (2 atoms, 5×5×5 k-mesh): 2 s on 16 vCPUs (Intel Xeon).", "Our DFT code, r²SCAN0 DFPT permittivity and Born charges with their ground state (2 atoms, 5×5×5 k-mesh): 5 s on 16 vCPUs (Intel Xeon).", "Together these used 5.3 vCPU-minutes."]}}